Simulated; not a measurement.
{"film": "Mo", "face": "Mo(111)", "precursor": "MoO2(acac)2", "co_reactants": ["SiH4"], "abbreviations": {"Hacac": "acetylacetone (enol), C5H8O2", "acac": "acetylacetonate, C5H7O2"}, "about": "A calculated cycle of thermal atomic layer deposition (ALD), in growth on one face of the film itself, so it says nothing of nucleation on another material. Its values are calculated, and use a measurement only where they say so. The precursor and the process may never have been tried, and volatility wasn't calculated. * marks an adsorbed species, (g) a gas and (s) a solid. Formulas show which atoms are joined, and no multiple bonds.", "caveat": "In rev-vdW-DF2's tests of this slab with Cl, CO and an adatom, a finer k-mesh than the energies' moved an energy of adsorption by up to 0.03 eV (1.5%), a wider cell (where the site was the same) by 0.010 eV (0.6%), and more held layers by 0.06 eV (3.7%), where the percentages are of those energies' mean size.", "series": ["Thermal ALD on Mo(111) with SiH4, in which the metal's precursor changes", "Thermal ALD on Mo(111) from MoO2(acac)2, in which the co-reactant changes", "Thermal ALD from MoO2(acac)2 and SiH4, in which the film or its face changes"], "conditions": "MoO2(acac)2 at 10 Pa for 2 s, then SiH4 at 100 Pa for 10 s, each followed by 5 s in vacuum.", "method": {"slab": "The slab was cut from the crystal at rev-vdW-DF2's lattice (a = 3.149 Å), and is 9.7 Å thick, with its lowest 50% of atoms held. In rev-vdW-DF2 its surface energy is 8% above that of the lowest face that was tried, (110).", "dft": "Plane-wave PAW DFT in our DFT code. Each adsorbed fragment and each step was calculated alone on a slab about 11 to 14 Å wide. Learned potentials proposed poses and paths, and rev-vdW-DF2 gave the structures and the adsorbates' harmonic vibrations. r²SCAN+rVV10, optB88-vdW and RPBE are single points on those. optB88-vdW is close kin to rev-vdW-DF2, so their agreement shows little. RPBE has no dispersion, and can leave a molecule unbound on those structures, which acts as a false barrier to its landing, so its kinetics means little for bulky precursors.", "network": "The steps were listed by rule: the loss of each ligand, the scissions of small fragments, chosen transfers of H and of ligands, and the ways to volatile products. A step outside that list may be faster. A metal complex or silane that any of our cycles doses is taken only in the pose in which it lands, even where a step makes it on the face. Some have a form that is lower by 0.2 to about 2 eV, so such a step can be far too slow. A larger ligand breaks down only by the one or two routes that a rough search with the learned potential PET-MAD found easiest, and takes H in one order. That choice matters: for one Ru precursor, adding other cycles' carbon fragments cut the growth 7 to 600 times, and the precursor's own deposition thousands of times.", "rates": "Harmonic transition-state theory, on the adsorbates' own modes less a saddle's lowest, with those under 50 cm⁻¹ raised to that, and ideal gases with their full entropy. There's no tunnelling, and equivalent paths count once. Diffusion and a molecule's landing in its adsorbed state are assumed to have no barrier. An atom joins or leaves a solid, with no barrier, as a bare adatom. On a flat face a lone one usually lies well above the solid, so the last ligand may leave more easily at a real step or island. A metal atom can also do so with one of the face's O, as at a kink, and in a further run with one halogen. Either can give etching, which may or may not be real. Where DFT's layers of a compound film's own elements, or of Al or Zn, gather into islands, atoms also pass straight between those and the solids, which can speed etching as well as growth, though a step's values are a lone adatom's. Other atoms first have to leave theirs.", "simulation": "Our own mean-field rate equations, with 15 sites a nm² and nothing fitted to measurements, ran from the clean face for up to 100 cycles. Residues can go on building up for thousands, so even a growth that isn't marked as still changing may later fall, or stop. By-products never return, one with a metal, Si or B but no C or H leaves no faster than its vapour pressure in that functional allows (where it isn't also a reactant, and the calculated solids and 100 Pa of O2 can make it up; RPBE's is often many powers of ten above the others', and can give false etching), and the face keeps its structure. In a cycle, residues stay on top and block the face, and a solid that their chemical potentials favour is only noted. The precursor was also run by itself, on the steps that all its cycles on this face share, and once more with its metal's carbides, nitrides, oxides and phosphides free to grow and one atomic layer of the film within reach. Any carbon of its own can also become graphite, with no barrier, in a third such run, and in no other. In those three its own O, and its N except on a nitride, are crowded as its other fragments are. No other solid has a surface of its own, so the model can miss the growth of an oxide that ends a real window. The cycles ended sooner only where they repeated exactly, or were very slow to integrate. Any others are marked as still changing if their deposit varied by over 5% plus 0.005 atoms a nm² in the last 30, unless they swing. A swing's mean can depend on the time steps. Si or B that nothing takes up stays adsorbed, so its dose limits itself by assumption. Bare foreign adatoms that are under 1e-20 a site name no solid, unless the face also holds islands of them, or bare carbon chains.", "crowding": "A fragment's binding weakens as in DFT's layers of it, or of one with the same two or more atoms other than H, and steeply beyond the densest, which a small cell can make too sharp for a large ligand. Any other, and NH3, is raised by the layer's spreading pressure times its van der Waals footprint, and if it's volatile by at most its binding. Any attraction in DFT's layers is left out, unless single atoms gather into islands. A gas with a calculated vapour pressure counts as volatile above 1e-4 Pa, a sharp switch that can itself start or stop the growth. Only this cycle's own layers lend their curves, so another cycle on this face may crowd the same fragment differently. A molecule that may lie on top of the layer takes almost no room, so one that evaporates slowly can pile up past a layer. A metal complex's saddle is raised as its reactants are, and any other by the mean of its two sides. There are no hydrogen bonds between unlike species, so NH3 and H2O are hindered too much. In 5678 of our rev-vdW-DF2 calculations of a fragment or a saddle in a layer of another, made after this rule was chosen, the mean rise was 0.52 eV, and 0.80 eV by this rule, whose mean error was 0.50 eV (77% of the rises' mean size). 40% of those layers were of O, CO, Cl or F, and 75% on pure metals. A full layer can jam, since a step's products need their whole size in it, which can give a false lack of growth. Growth can be very sensitive to those sizes: making one residue 7% smaller cut one cycle's a hundredfold, and giving fragments that differ only in H their own sizes, in place of one, moved some onsets by over 200 K, in several functionals alike. The model also assumes that H crowds only H, that bare metal atoms crowd only each other, that a co-reactant's own O, N, halogen, Si, B, Al or Zn species crowd only each other (but for O beside a halide or oxide precursor), and that all the rest crowd each other. In DFT's layers those groups do crowd each other. The assumption stands in for a real layer's defects and for reactions on top of it, so the groups' amounts can add up to more than a real face holds. One further run has a single group. Where a layer was calculated in two cells, and its lone fragment binds more strongly in the wider one than in the narrower, that gain is left out, as is any smaller repulsion. MoO and MoOH take MoO2's curve, scaled by their footprints."}, "checks_against_measurements": ["This model missed our pass mark against published processes (70% of each outcome right, and temperatures within 50 K, better than guessing their median and 75% in order). So did an earlier version, whose cases guided its changes. It ran at its own doses, on flat faces, and is fitted to no case, but wasn't built blind to any. Growth counted, self-limited or not, at any temperature that the paper tried, unless one foreign solid stayed favoured. The figures are rev-vdW-DF2's. Its new cases are too few for a pass. Of 6 processes that grew the metal, it grew it in 3, but all of those are just old cases with one more dose. In 6 that grew an oxide or a nitride, it grew no metal, but nothing else either. For 7 precursors, its temperatures of decomposition were a mean 219 K from the published ones (42% of the absolute temperature; +162 K with its sign), or 120 K (23%; +40 K) if their carbon can become graphite, against 85 K for guessing their median. Many of the published ones are only upper bounds, and one is disputed. On the old cases, which are no test of the changes, it grew the metal in 19 of the 24 that did (RPBE in 4, and rev-vdW-DF2 in 2 if every adsorbate crowds every other), and wrongly in 3 of the 11 that didn't. It was off by 78 K (16%; +58 K) in 18 lowest reported temperatures of growth, against 47 K for guessing, and by 267 K (50%; +255 K) in 8 of decomposition, or 126 K (24%; +37 K) with graphite, against 86 K. Temperatures outside 50 to 650 °C count as those ends, and without graphite 9 of the 15 precursors didn't decompose below 650 °C. Most of the processes that grew the metal burn the ligands of Ru, Rh or Ir, and none confirms the model's growth from a chloride, or of a silicide or an aluminide.", "The model also missed our pass mark on published processes for Co, Cu, Ni, Pt, W and four nitrides, with no silicide or aluminide among them. They were listed beforehand, but the model was then changed after runs on closely related cycles, and a few weren't calculated. In rev-vdW-DF2 it grew the metal in 13 of 15 that did (7 if every adsorbate crowds every other, and 4 in RPBE), though two of those were only a Cu precursor's own decomposition. The count stayed at 13 until more of nitrogen's steps were added, which made it 14, but that came after these results had been seen, so the gain is no test. It grew the metal in just 2 of 12 more that had been set aside as poorer tests. It grew a conducting nitride in 2 of 10 that did, and only from 450 °C. Of 28 that gave an oxide, another nitride or nothing, it wrongly grew the conductor in 11 (4 with that crowding), and nothing in 14. With O₂ or O₃ as the only co-reactant, all 12 processes of Co, Cu, Ni and W really gave oxides, but it gave the metal in 7. It was off by a mean 122 K (23% of the absolute temperature; +89 K with its sign) in 11 lowest reported temperatures of growth, most of all on the nitrides, against 79 K for guessing their median. In 11 temperatures of decomposition, many only bounds and none on Cu or Ni, it was off by 264 K (51%; +264 K), or 135 K (26%; +84 K) with graphite, against 66 K. Those figures count as 650 °C the 2 that didn't grow below that, and the 7 that didn't decompose (1 with graphite).", "Against the tabulated enthalpies of 26 whole reactions of 12 precursors (halides, carbonyls and RuO₄), for each molecule of precursor, the mean absolute error was 1.57 eV (47% of the mean size) in rev-vdW-DF2, 1.59 (47%) in r²SCAN+rVV10, 1.94 (57%) in optB88-vdW and 1.76 (52%) in RPBE. Every one was too far uphill in every method, so the methods' spread doesn't show this error. VASP repeated three of them in all but RPBE, and was a further 0.05 to 0.36 eV uphill (2% to 13% of the error). In rev-vdW-DF2, 93 differences between them of over 0.3 eV (5.1 on average) were 15% off, and 95% had the right sign. So rev-vdW-DF2 missed our pass mark (0.5 eV and 15%). For 3 that burn two precursors' ligands, the mean absolute error was 5.53 eV (8.9% of the mean size) in rev-vdW-DF2, 4.46 (7.1%) in r²SCAN+rVV10, 5.67 (9.1%) in optB88-vdW and 4.88 (7.8%) in RPBE. So rev-vdW-DF2 missed our pass mark (the same).", "Against 15 barriers of small molecules on Ru, Rh, Ir and NiAl, derived from measurements (three are those of functionals that match molecular beams, one of them RPBE), the mean absolute error was 0.41 eV (46% of the mean size) in rev-vdW-DF2, 0.50 (55%) in r²SCAN+rVV10, 0.35 (39%) in optB88-vdW and 0.16 (18%) in RPBE. On average rev-vdW-DF2 put the 7 from the gas 0.56 eV (77%) too low, the 5 splittings on the surface 0.29 eV (31%) too low and the 3 recombinations 0.28 eV (22%) too high. In rev-vdW-DF2, 29 differences between them of over 0.2 eV (0.87 on average) were 58% off, and 86% had the right sign. So rev-vdW-DF2 missed our pass mark (0.2 eV and 25%, with differences under 50% off and 85% right in sign). RPBE met it. Trends between faces are barely tested. No measured case had a halogen, a precursor or a large ligand, or was on Mo or a silicide.", "Against 9 binding energies of H, O and small molecules on Ru, Rh and Ir, derived from measurements, the mean absolute error was 0.33 eV (29% of the mean size) in rev-vdW-DF2, 0.49 (43%) in r²SCAN+rVV10, 0.33 (29%) in optB88-vdW and 0.29 (25%) in RPBE. In rev-vdW-DF2, all of them were too strong. RPBE's error is mostly that of NH₃ and two alkanes, which it binds too weakly or not at all. In rev-vdW-DF2, 7 differences between them of over 0.2 eV (0.61 on average) were 25% off, and 100% had the right sign. So rev-vdW-DF2 missed our pass mark (0.2 eV and 25%, with differences under 50% off and 85% right in sign). Trends between faces are barely tested. No measured case had a halogen, a precursor or a large ligand, or was on Mo or a compound."], "this_network": {"fragments": 98, "steps": {"with a saddle": 166, "with no saddle on their lowest proposed path": 6, "with an estimated top": 7, "dropped, since a fragment of theirs falls apart by itself": 1, "left out for want of a value": 1}, "layers": 16, "left_out": ["Mo(acac)2* + O* → Mo(CH3C(O)CHC(CH2)O)(acac)* + OH*"]}, "how_steps_are_given": "Each functional's list is the reaction energy and the barrier (electronic, in eV), and log10 of the rate constant per second at 200, 300 and 400 °C. All are for the bare face, and count from reactants that lie apart, so crowding changes them. A rate is the constant times each reactant's coverage, and a landing's is for one site at its dose's pressure. The bonds and the prefactor are rev-vdW-DF2's, and the prefactor goes with the electronic barrier at 300 °C. The lists of fastest steps rank only scissions, chosen transfers and desorption, and not additions or most other reverse steps, which may be faster.", "cycle": {"simulation": "rev-vdW-DF2's at 400 °C", "outcome": "no growth of Mo, with solid MoSi2 favoured", "route": "A closed route for one unit of film, which doesn't run at any useful rate. It's pieced together from the commonest steps in any of that simulation's cycles, with a preference for taking up a co-reactant and for ordinary by-products.", "net": {"reaction": "MoO2(acac)2(g) + 6 SiH4(g) → Mo(s) + 2 CH2CCHCCH(g) + 6 SiO(g) + 15 H2(g)", "electronic energy, and free energy at 200, 300 and 400 °C with each gas at 1 bar, in eV": {"rev-vdW-DF2": [16.3, 4.28, 2.1, -0.1], "r²SCAN+rVV10": [19.42, 7.4, 5.22, 3.02], "optB88-vdW": [16.2, 4.18, 2.0, -0.2], "RPBE": [15.17, 3.15, 0.97, -1.23]}, "agreement": "The functionals agree on the sign at 300 °C, where they differ by up to 4.25 eV, or 165% of its mean size.", "by_other_methods": {"about": "Enthalpy at 298 K, partly from measurement. The gases and the solid's free atoms are in each method, in Gaussians, with rev-vdW-DF2's vibrations. The atoms condense by their elements' measured enthalpies of sublimation (CRC Handbook, 2000), and a compound forms from its elements in rev-vdW-DF2. It has no spin–orbit coupling, whose lowering of a heavy atom would put deposition further downhill. No rate or simulation uses it. Against the tabulated enthalpies of 12 reductions of gaseous halides and oxides by H₂, the mean absolute error was 0.46 eV (20% of the mean size) in ωB97M-V, 0.55 (23%) in ωB97M(2) and 0.35 (15%) in CCSD(T). So ωB97M-V missed our pass mark (0.5 eV and 15%). On the 26 reactions by which the slabs' methods were checked, the mean absolute error was 0.72 eV (21% of the mean size) in ωB97M-V, 0.85 (25%) in ωB97M(2) and 0.32 (9.4%) in CCSD(T). On the 3 that burn ligands, the mean absolute error was 1.68 eV (2.7% of the mean size) in ωB97M-V, 1.68 (2.7%) in ωB97M(2) and 0.32 (2.1%) in CCSD(T) (on the 1 that gave a value). No scored case had Rh or Ir.", "enthalpy_at_25_°C_eV": {"CCSD(T)": 14.1, "ωB97M-V": 13.97, "ωB97M(2)": 14.75}}}, "doses": [{"dose": "MoO2(acac)2", "sum": "MoO2(acac)2(g) + 6 Si* → Mo(s) + 2 CH2CCHCCH(g) + 6 SiO(g) + 3 H2(g)", "steps": [{"step": "MoO2(acac)2(g) → MoO2(acac)2*", "rev-vdW-DF2": [-6.98, 0.0, 3.7, 3.6, 3.6], "r²SCAN+rVV10": [-7.83, 0.0, 3.7, 3.6, 3.6], "optB88-vdW": [-6.87, 0.0, 3.7, 3.6, 3.6], "RPBE": [-3.45, 0.0, 3.7, 3.6, 3.6]}, {"step": "MoO2(acac)2* → MoO2(acac)* + acac*", "note": "Its lowest proposed path had no saddle. Any further barrier is the height of a pose on that path over the lowest one.", "rev-vdW-DF2": [-1.28, 0.2, 10.1, 10.6, 11.0], "r²SCAN+rVV10": [-1.36, 0.17, 10.3, 10.8, 11.1], "optB88-vdW": [-1.16, 0.17, 10.4, 10.9, 11.2], "RPBE": [-0.98, 0.15, 10.6, 11.0, 11.3], "log10_prefactor": 12.3}, {"step": "MoO2(acac)* → MoO2* + acac*", "note": "Its lowest proposed path only rose, with no saddle, so the barrier is a lower bound for that path.", "rev-vdW-DF2": [-0.58, 0.55, 7.5, 8.5, 9.2], "r²SCAN+rVV10": [-0.59, 0.65, 6.5, 7.6, 8.5], "optB88-vdW": [-0.58, 0.5, 8.1, 9.0, 9.6], "RPBE": [-0.68, 0.45, 8.6, 9.4, 10.0], "log10_prefactor": 13.4}, {"step": "acac* → CH3C(O)CHC(CH2)O* + H*", "times": "2", "rev-vdW-DF2": [-0.37, 0.37, 10.1, 10.5, 10.8], "r²SCAN+rVV10": [-0.5, 0.35, 10.2, 10.6, 10.9], "optB88-vdW": [-0.38, 0.43, 9.4, 10.0, 10.3], "RPBE": [-0.26, 0.55, 8.1, 8.9, 9.4], "bonds_at_the_saddle": "C–H 1.55 Å", "log10_prefactor": 13.7}, {"step": "CH3C(O)CHC(CH2)O* → CH2C(O)CHC(CH2)O* + H*", "times": "2", "rev-vdW-DF2": [-0.37, 0.24, 11.1, 11.3, 11.5], "r²SCAN+rVV10": [-0.45, 0.22, 11.2, 11.4, 11.6], "optB88-vdW": [-0.3, 0.31, 10.3, 10.7, 10.9], "RPBE": [-0.35, 0.35, 9.9, 10.4, 10.7], "bonds_at_the_saddle": "C–H 1.51 Å", "log10_prefactor": 13.4}, {"step": "CH2C(O)CHC(CH2)O* → CH2CCHC(CH2)O* + O*", "times": "2", "rev-vdW-DF2": [-0.87, 0.75, 5.4, 6.8, 7.8], "r²SCAN+rVV10": [-0.9, 0.88, 4.1, 5.6, 6.8], "optB88-vdW": [-0.89, 0.75, 5.5, 6.9, 7.8], "RPBE": [-0.63, 0.7, 6.0, 7.3, 8.2], "bonds_at_the_saddle": "C–O 1.91 Å", "log10_prefactor": 13.4}, {"step": "CH2CCHC(CH2)O* → CH2CCHCCH2* + O*", "times": "2", "rev-vdW-DF2": [-0.55, 0.88, 4.3, 5.9, 7.0], "r²SCAN+rVV10": [-0.54, 1.01, 3.0, 4.8, 6.1], "optB88-vdW": [-0.5, 0.92, 4.0, 5.6, 6.7], "RPBE": [-0.46, 0.77, 5.5, 6.9, 7.9], "bonds_at_the_saddle": "C–O 1.84 Å", "log10_prefactor": 13.6}, {"step": "CH2CCHCCH2* → CH2CCHCCH* + H*", "times": "2", "rev-vdW-DF2": [-0.4, 0.34, 10.5, 10.9, 11.2], "r²SCAN+rVV10": [-0.49, 0.34, 10.5, 10.9, 11.2], "optB88-vdW": [-0.21, 0.46, 9.2, 9.8, 10.3], "RPBE": [-0.12, 0.54, 8.4, 9.1, 9.7], "bonds_at_the_saddle": "C–H 1.50 Å", "log10_prefactor": 13.9}, {"step": "CH2CCHCCH* → CH2CCHCCH(g)", "times": "2", "rev-vdW-DF2": [5.31, 5.31, -36.7, -26.7, -19.8], "r²SCAN+rVV10": [5.79, 5.79, -41.8, -31.0, -23.4], "optB88-vdW": [4.93, 4.93, -32.7, -23.4, -17.0], "RPBE": [3.68, 3.68, -19.3, -12.4, -7.6], "log10_prefactor": 19.9}, {"step": "MoO2* → MoO* + O*", "rev-vdW-DF2": [0.47, 1.13, 1.3, 3.4, 4.8], "r²SCAN+rVV10": [0.54, 1.25, 0.0, 2.3, 3.9], "optB88-vdW": [0.49, 1.12, 1.4, 3.5, 4.9], "RPBE": [0.42, 0.93, 3.4, 5.1, 6.3], "bonds_at_the_saddle": "Mo–O 2.90 Å", "log10_prefactor": 13.3}, {"step": "MoO* → Mo(s) + O*, as at a kink, with no saddle by assumption", "reaction_energy_eV": {"rev-vdW-DF2": -0.01, "r²SCAN+rVV10": -0.02, "optB88-vdW": 0.01, "RPBE": 0.3}}, {"step": "Si* + O* → SiO*", "times": "6", "rev-vdW-DF2": [0.41, 0.86, 3.9, 5.5, 6.6], "r²SCAN+rVV10": [0.5, 1.0, 2.3, 4.2, 5.5], "optB88-vdW": [0.37, 0.83, 4.2, 5.7, 6.8], "RPBE": [0.2, 0.71, 5.4, 6.7, 7.7], "bonds_at_the_saddle": "O–Si 2.46 Å", "log10_prefactor": 13.0}, {"step": "SiO* → SiO(g)", "times": "6", "rev-vdW-DF2": [4.12, 4.12, -26.8, -19.3, -14.1], "r²SCAN+rVV10": [4.7, 4.7, -33.0, -24.4, -18.4], "optB88-vdW": [3.96, 3.96, -25.1, -17.9, -12.9], "RPBE": [3.64, 3.64, -21.7, -15.0, -10.4], "log10_prefactor": 16.9}, {"step": "2 H* → H2*", "times": "3", "rev-vdW-DF2": [0.9, 1.0, 2.9, 4.7, 6.0], "r²SCAN+rVV10": [1.05, 1.12, 1.6, 3.7, 5.1], "optB88-vdW": [0.91, 1.03, 2.6, 4.5, 5.8], "RPBE": [0.9, 1.0, 2.9, 4.7, 6.0], "bonds_at_the_saddle": "H–H 1.21 Å", "log10_prefactor": 13.5}, {"step": "H2* → H2(g)", "times": "3", "rev-vdW-DF2": [0.22, 0.22, 12.4, 12.7, 12.9], "r²SCAN+rVV10": [0.3, 0.3, 11.6, 12.0, 12.3], "optB88-vdW": [0.19, 0.19, 12.8, 13.0, 13.1], "RPBE": [0.03, 0.03, 13.0, 13.1, 13.1], "log10_prefactor": 14.7}]}, {"dose": "SiH4", "sum": "6 SiH4(g) → 12 H2(g) + 6 Si*", "steps": [{"step": "SiH4(g) → SiH4*", "times": "6", "rev-vdW-DF2": [-0.51, 0.0, 5.2, 5.1, 5.1], "r²SCAN+rVV10": [-0.59, 0.0, 5.2, 5.1, 5.1], "optB88-vdW": [-0.49, 0.0, 5.2, 5.1, 5.1], "RPBE": [-0.01, 0.0, 3.5, 3.6, 3.8]}, {"step": "SiH4* → SiH3* + H*, with no saddle by assumption", "times": "6", "note": "Many starts of SiH4* fell apart as they relaxed on the learned potential PET-MAD, so the simulation lets it split and rejoin with no saddle, beside any path that has one. DFT didn't test that.", "reaction_energy_eV": {"rev-vdW-DF2": -2.65, "r²SCAN+rVV10": -3.06, "optB88-vdW": -2.43, "RPBE": -2.51}}, {"step": "SiH3* → SiH2* + H*", "times": "6", "rev-vdW-DF2": [-0.22, 0.26, 10.8, 11.3, 11.6], "r²SCAN+rVV10": [-0.25, 0.26, 10.9, 11.3, 11.6], "optB88-vdW": [-0.22, 0.29, 10.6, 11.0, 11.4], "RPBE": [-0.22, 0.27, 10.7, 11.2, 11.5], "bonds_at_the_saddle": "Si–H 1.83 Å", "log10_prefactor": 13.6}, {"step": "SiH2* → SiH* + H*", "times": "6", "rev-vdW-DF2": [-0.32, 0.11, 12.2, 12.4, 12.5], "r²SCAN+rVV10": [-0.37, 0.09, 12.3, 12.5, 12.6], "optB88-vdW": [-0.32, 0.12, 12.0, 12.2, 12.4], "RPBE": [-0.33, 0.11, 12.1, 12.3, 12.5], "bonds_at_the_saddle": "Si–H 1.82 Å", "log10_prefactor": 13.3}, {"step": "SiH* → Si* + H*", "times": "6", "rev-vdW-DF2": [-0.44, 0.15, 11.8, 12.1, 12.2], "r²SCAN+rVV10": [-0.5, 0.15, 11.8, 12.1, 12.2], "optB88-vdW": [-0.44, 0.16, 11.7, 12.0, 12.2], "RPBE": [-0.44, 0.16, 11.7, 12.0, 12.2], "bonds_at_the_saddle": "Si–H 1.81 Å", "log10_prefactor": 13.4}, {"step": "2 H* → H2*", "times": "12", "values": "as above"}, {"step": "H2* → H2(g)", "times": "12", "values": "as above"}]}]}, "competing_reactions": {"fastest_steps_of_each_reactant_and_ligand": {"MoO2(acac)2*": [{"step": "MoO2(acac)2* → MoO2(CH3C(O)CHC(CH2)O)(acac)* + H*", "rev-vdW-DF2": [-1.27, 0.3, 10.7, 11.1, 11.4], "r²SCAN+rVV10": [-1.42, 0.31, 10.6, 11.0, 11.3], "optB88-vdW": [-1.08, 0.34, 10.3, 10.8, 11.1], "RPBE": [-0.53, 0.34, 10.4, 10.8, 11.1], "bonds_at_the_saddle": "C–H 1.55 Å", "log10_prefactor": 13.8}, {"step": "MoO2(acac)2* → MoO2(acac)* + acac*", "values": "as above"}, {"step": "MoO2(acac)2* → MoO(acac)2* + O*", "note": "Its top isn't a converged saddle, but is held where a learned potential's was.", "rev-vdW-DF2": [-0.91, 0.5, 7.4, 8.4, 9.2], "r²SCAN+rVV10": [-0.94, 0.49, 7.4, 8.4, 9.2], "optB88-vdW": [-0.79, 0.5, 7.4, 8.4, 9.1], "RPBE": [-0.48, 0.51, 7.2, 8.3, 9.0], "log10_prefactor": 12.8}, {"step": "MoO2(acac)2* → MoO2(acac)2(g)", "rev-vdW-DF2": [6.98, 6.98, -52.7, -39.5, -30.3], "r²SCAN+rVV10": [7.83, 7.83, -61.8, -47.0, -36.7], "optB88-vdW": [6.87, 6.87, -51.6, -38.6, -29.5], "RPBE": [3.45, 3.45, -15.1, -8.5, -3.9], "log10_prefactor": 21.8}], "SiH4*": [{"step": "SiH4* → SiH3* + H*", "note": "Its lowest proposed path had no saddle. Any further barrier is the height of a pose on that path over the lowest one.", "rev-vdW-DF2": [-2.65, 0.0, 13.0, 13.1, 13.1], "r²SCAN+rVV10": [-3.06, 0.0, 13.0, 13.1, 13.1], "optB88-vdW": [-2.43, 0.0, 13.0, 13.1, 13.1], "RPBE": [-2.51, 0.0, 13.0, 13.1, 13.1], "log10_prefactor": 13.1}, {"step": "SiH4* → SiH4(g)", "rev-vdW-DF2": [0.51, 0.51, 9.4, 10.2, 10.8], "r²SCAN+rVV10": [0.59, 0.59, 8.5, 9.5, 10.1], "optB88-vdW": [0.49, 0.49, 9.6, 10.4, 10.9], "RPBE": [0.01, 0.01, 13.0, 13.1, 13.1], "log10_prefactor": 14.7}], "acac*": [{"step": "acac* → CH3C(O)CHC(CH2)O* + H*", "values": "as above"}, {"step": "acac* + O* → CH3C(O)CHC(CH2)O* + OH*", "rev-vdW-DF2": [0.25, 0.78, 5.5, 6.7, 7.5], "r²SCAN+rVV10": [0.14, 0.81, 5.3, 6.5, 7.4], "optB88-vdW": [0.22, 0.84, 4.9, 6.2, 7.1], "RPBE": [0.14, 0.84, 4.9, 6.2, 7.1], "bonds_at_the_saddle": "C–H 1.47 Å, H–O 1.31 Å", "log10_prefactor": 13.6}]}, "the_precursor_alone": {"about": "One dose and purge of the precursor on the clean face at 400 °C, in rev-vdW-DF2's simulation.", "gases_given_off_less_taken_up_per_nm2": {"H2(g)": 18, "CO(g)": 15, "MoO2(acac)2(g)": -2.6}, "left_on_each_nm2": {"C2*": 5.2, "Mo*": 0.97, "O*": 0.32, "CC(C)O*": 0.28, "MoO2*": 0.051}, "one_of_its_routes": "MoO2(acac)2(g) → Mo(s) + 6 CO(g) + 7 H2(g) + 2 C2*", "steps": [{"step": "MoO2(acac)2(g) → MoO2(acac)2*", "values": "as above"}, {"step": "MoO2(acac)2* → MoO2(acac)* + acac*", "values": "as above"}, {"step": "MoO2(acac)* → MoO2* + acac*", "values": "as above"}, {"step": "acac* → CH3C(O)CHC(CH2)O* + H*", "times": "2", "values": "as above"}, {"step": "CH3C(O)CHC(CH2)O* → CH2C(O)CHC(CH2)O* + H*", "times": "2", "values": "as above"}, {"step": "CH2C(O)CHC(CH2)O* → CH2C(O)CHC(CH)O* + H*", "times": "2", "rev-vdW-DF2": [0.02, 0.93, 4.6, 6.1, 7.1], "r²SCAN+rVV10": [0.0, 1.04, 3.5, 5.1, 6.3], "optB88-vdW": [0.04, 1.01, 3.8, 5.4, 6.5], "RPBE": [0.04, 0.99, 3.9, 5.5, 6.7], "bonds_at_the_saddle": "C–H 1.63 Å", "log10_prefactor": 14.3}, {"step": "CH2C(O)CHC(CH)O* → CH2C(O)CHC(C)O* + H*", "times": "2", "rev-vdW-DF2": [-0.79, 0.28, 11.2, 11.5, 11.7], "r²SCAN+rVV10": [-0.91, 0.26, 11.4, 11.6, 11.8], "optB88-vdW": [-0.64, 0.46, 9.3, 9.9, 10.3], "RPBE": [-0.56, 0.54, 8.3, 9.1, 9.7], "bonds_at_the_saddle": "C–H 1.49 Å", "log10_prefactor": 13.9}, {"step": "CH2C(O)CHC(C)O* → CHC(O)CHC(C)O* + H*", "times": "2", "rev-vdW-DF2": [0.12, 1.17, 2.6, 4.5, 5.9], "r²SCAN+rVV10": [0.09, 1.28, 1.4, 3.5, 5.0], "optB88-vdW": [0.12, 1.17, 2.6, 4.5, 5.9], "RPBE": [0.16, 1.23, 2.0, 4.0, 5.4], "bonds_at_the_saddle": "C–H 1.85 Å", "log10_prefactor": 14.8}, {"step": "CHC(O)CHC(C)O* → CC(O)CHC(C)O* + H*", "times": "2", "rev-vdW-DF2": [0.1, 0.91, 5.3, 6.7, 7.7], "r²SCAN+rVV10": [0.07, 0.96, 4.8, 6.3, 7.4], "optB88-vdW": [0.19, 1.04, 3.9, 5.6, 6.8], "RPBE": [0.29, 1.05, 3.7, 5.4, 6.6], "bonds_at_the_saddle": "C–H 1.41 Å", "log10_prefactor": 14.7}, {"step": "CC(O)CHC(C)O* → CC(O)CHCO* + C*", "times": "2", "rev-vdW-DF2": [-0.14, 0.93, 4.2, 5.8, 7.0], "r²SCAN+rVV10": [-0.16, 0.97, 3.8, 5.5, 6.7], "optB88-vdW": [-0.19, 1.03, 3.1, 5.0, 6.3], "RPBE": [-0.33, 0.82, 5.4, 6.8, 7.8], "bonds_at_the_saddle": "C–C 2.05 Å", "log10_prefactor": 14.0}, {"step": "CC(O)CHCO* → CHC(C)O* + CO*", "times": "2", "rev-vdW-DF2": [-0.12, 0.75, 5.5, 6.8, 7.8], "r²SCAN+rVV10": [-0.16, 0.75, 5.5, 6.8, 7.8], "optB88-vdW": [-0.04, 0.83, 4.7, 6.2, 7.2], "RPBE": [-0.1, 0.8, 5.0, 6.4, 7.4], "bonds_at_the_saddle": "C–C 1.81 Å", "log10_prefactor": 13.5}, {"step": "CHC(C)O* → CC(C)O* + H*", "times": "2", "rev-vdW-DF2": [0.38, 1.23, 1.1, 3.2, 4.6], "r²SCAN+rVV10": [0.3, 1.25, 0.8, 3.0, 4.5], "optB88-vdW": [0.39, 1.27, 0.6, 2.8, 4.3], "RPBE": [0.46, 1.36, -0.3, 2.0, 3.7], "bonds_at_the_saddle": "C–H 1.60 Å", "log10_prefactor": 13.9}, {"step": "MoO2* → MoO* + O*", "values": "as above"}, {"step": "MoO* → Mo(s) + O*, as at a kink, with no saddle by assumption", "values": "as above"}, {"step": "2 H* → H2*", "times": "7", "values": "as above"}, {"step": "H2* → H2(g)", "times": "7", "values": "as above"}, {"step": "CC(C)O* + O* → CC(O)CO*", "times": "2", "rev-vdW-DF2": [0.86, 1.67, -5.0, -1.9, 0.3], "r²SCAN+rVV10": [0.88, 1.79, -6.3, -2.9, -0.6], "optB88-vdW": [0.85, 1.66, -4.8, -1.8, 0.4], "RPBE": [0.7, 1.54, -3.6, -0.8, 1.3], "bonds_at_the_saddle": "C–O 1.91 Å", "log10_prefactor": 12.8}, {"step": "CC(O)CO* → CCO* + CO*", "times": "2", "rev-vdW-DF2": [-0.69, 0.6, 7.4, 8.5, 9.3], "r²SCAN+rVV10": [-0.59, 0.63, 7.2, 8.3, 9.1], "optB88-vdW": [-0.62, 0.63, 7.1, 8.2, 9.0], "RPBE": [-0.91, 0.51, 8.4, 9.3, 9.9], "bonds_at_the_saddle": "C–C 1.88 Å", "log10_prefactor": 13.8}, {"step": "CCO* → C2* + O*", "times": "2", "rev-vdW-DF2": [-1.1, 0.66, 6.5, 7.6, 8.5], "r²SCAN+rVV10": [-1.18, 0.64, 6.6, 7.8, 8.6], "optB88-vdW": [-1.12, 0.63, 6.7, 7.9, 8.7], "RPBE": [-0.87, 0.75, 5.5, 6.8, 7.8], "bonds_at_the_saddle": "C–O 1.70 Å", "log10_prefactor": 13.4}, {"step": "C* + O* → CO*", "times": "2", "rev-vdW-DF2": [0.9, 1.55, -2.9, -0.1, 1.9], "r²SCAN+rVV10": [0.99, 1.65, -4.0, -1.0, 1.2], "optB88-vdW": [0.9, 1.55, -3.0, -0.1, 1.9], "RPBE": [0.62, 1.44, -1.8, 0.8, 2.7], "bonds_at_the_saddle": "C–O 1.76 Å", "log10_prefactor": 13.5}, {"step": "CO* → CO(g)", "times": "6", "rev-vdW-DF2": [2.03, 2.03, -5.0, -1.3, 1.3], "r²SCAN+rVV10": [2.18, 2.18, -6.6, -2.6, 0.1], "optB88-vdW": [1.92, 1.92, -3.8, -0.3, 2.1], "RPBE": [1.42, 1.42, 1.5, 4.0, 5.8], "log10_prefactor": 16.6}]}, "by_thermodynamics": {"about": "Each reactant's most favourable overall reaction by itself or with the film, whatever its rate, among the calculated solids and this network's gases, by rev-vdW-DF2's free energy at 300 °C.", "MoO2(acac)2": {"reaction": "22 Mo(s) + MoO2(acac)2(g) → 10 Mo2C(s) + 3 MoO2(s) + 7 H2(g)", "electronic energy, and free energy at 200, 300 and 400 °C with each gas at 1 bar, in eV": {"rev-vdW-DF2": [-9.83, -14.19, -14.71, -15.26], "r²SCAN+rVV10": [-9.15, -13.51, -14.02, -14.58], "optB88-vdW": [-9.86, -14.22, -14.74, -15.29], "RPBE": [-4.79, -9.15, -9.66, -10.22]}, "agreement": "The functionals agree on the sign at 300 °C, where they differ by up to 5.08 eV, or 38% of its mean size."}, "SiH4": {"reaction": "3 Mo(s) + SiH4(g) → Mo3Si(s) + 2 H2(g)", "electronic energy, and free energy at 200, 300 and 400 °C with each gas at 1 bar, in eV": {"rev-vdW-DF2": [-1.44, -1.94, -2.03, -2.13], "r²SCAN+rVV10": [-1.55, -2.05, -2.14, -2.23], "optB88-vdW": [-1.19, -1.69, -1.78, -1.88], "RPBE": [-1.24, -1.74, -1.83, -1.93]}, "agreement": "The functionals agree on the sign at 300 °C, where they differ by up to 0.36 eV, or 19% of its mean size."}}, "decomposition_in_the_gas": {"method": "Single points in Gaussian bases in our DFT code, on PBE0-D3(BJ) structures, for the single steps that a search with the learned potential OrbMol-v2 found likeliest. Saddles have transition-state theory's rates, and bonds that break without one a ceiling, from rejoining at every collision. The rates are for 10 Pa of the vapour in 100 Pa of N2, and are forward ones alone, so less is lost where the products rejoin. Surfaces, chains and routes of several steps aren't counted, and can be far faster. Against 5 measured rates of silanes' and aluminium alkyls' eliminations at high pressure, the rates were off by a mean factor of 18.1 in ωB97M-V, 19.8 in PBE0-D3(BJ) and 86.0 in r²SCAN-D4. As free-energy barriers, in ωB97M-V, 8 differences between them of over 0.2 eV (0.68 on average) were 29% off, and 100% had the right sign. So ωB97M-V missed our pass mark (tenfold, with differences under 50% off and 85% right in sign). No transition metal's rate was checked, nor the slowing at low pressure. These rates aren't in the simulation.", "MoO2(acac)2": {"fastest_at_400_°C": "MoO2(acac)2 → MoO2(CH3C(O)CHC(CH2)O) + Hacac", "log10 of the calculated channels' forward rate per second at 200, 300 and 400 °C": {"ωB97M-V": [-7.6, -4.1, -1.4], "PBE0-D3(BJ)": [-6.2, -2.9, -0.6], "r²SCAN-D4": [-5.9, -2.7, -0.4], "ωB97M(2)": [-8.1, -4.5, -2.0], "CCSD(T)": [-8.0, -4.4, -1.9]}}, "SiH4": {"fastest_at_400_°C": "SiH4 → SiH2 + H2", "doubts": ["This molecule is one of the check's. At 837 °C and high pressure, ωB97M-V's rate for single molecules is 7.4 times too slow."], "log10 of the calculated channels' forward rate per second at 200, 300 and 400 °C": {"ωB97M-V": [-13.9, -9.4, -6.3], "PBE0-D3(BJ)": [-14.8, -10.2, -6.9], "r²SCAN-D4": [-15.2, -10.5, -7.2], "ωB97M(2)": [-14.9, -10.2, -7.0], "CCSD(T)": [-14.4, -9.8, -6.7]}}}}, "simulated_growth": {"about": "Simulated every 25 °C. Growth is the metal's atoms a nm² in the last cycle, and counts from 0.15. It's unlimited, as in chemical vapour deposition, if it's over 30 or if a dose of the precursor by itself still deposits over a quarter as much after 200 to 1,900 s of it, on the shared steps, which lack any traps or routes that this cycle's add. That deposit may then still be changing, by tenfold or more. What one reactant deposits otherwise is named at about that share, and etching is a net loss of the metal. Such rates assume an endless supply of gas. Self-limited growth needn't be saturated, since the cycle may clear the residues that stop a reactant by itself. A window is where growth is self-limited, the metal's share of the deposit is within 9 at.% of the film's, the precursor doesn't go on depositing with its residues, and no foreign solid is named. One is named only if it's favoured at the end of every dose (in unlimited growth, of the precursor's), among the elements and the incomplete set of compounds, nearly all binary, that were calculated. The face also has to hold over one atom a nm² of each of its foreign elements, even if only in whole ligands, so a solid may be favoured within a window too. Of several, the one that gains most for each of its atoms is named, though another may be more stable. All four functionals put every checked deposition from a halide, a carbonyl or RuO4 too far uphill, by about half of its enthalpy's mean size, so a lack of growth, or etching, may be false even where they agree.", "doubt": "As the precursor lands, a ligand already lets go of much of its hold on the metal, so its binding includes that, and its first barriers aren't those of the whole molecule. Whether a search finds such a form is partly chance, and can make similar precursors' binding differ by over 2 eV. The precursor's carbon has no sink in the model's main runs, so any that stays shuts the face, and limits the growth by assumption. A lack of deposition by the precursor alone, or a window's upper end, is therefore no sign that it's stable. In the other limit, if its carbon can also become graphite with no barrier, which may be too easy, the precursor alone first goes on depositing at 475 °C in rev-vdW-DF2. Only bare C atoms and chains become graphite, so any other fragments can jam the face, and delay that by over 100 K.", "rev-vdW-DF2": {"outcomes": {"50 to 275 °C": "no growth of Mo, with solid SiO2 favoured", "300 to 650 °C": "no growth of Mo, with solid MoSi2 favoured"}, "°C": [100, 150, 200, 250, 300, 350, 400], "Mo in a cycle": [0, 0, 0, 0.0094, 0, 0, 0], "Mo from the precursor alone, with no sink for its carbon": [0, 0, 0, 0, 0.014, 0, 0], "Mo from the precursor alone, if its residues can form solids, and its carbon graphite, with no barrier": [0.02, 0, 0, 0.011, 0, 0, 0], "still_changing_in_the_last_cycle": "300 °C", "C left in broken ligands by its first dose": [14, 12, 11, 8.5, 7.8, 8.1, 11], "at_400_°C_where_the_cycles_give_no_growth": {"left_on_each_nm2": {"Si*": 18, "C2*": 5.4, "Mo*": 0.97, "CC(C)O*": 0.37}, "most_limiting_step": "The face is still slowly filling with C, of which the doses remove less than they bring."}}, "r²SCAN+rVV10": {"outcomes": {"50 to 300 °C": "no growth of Mo, with solid SiO2 favoured", "325 to 650 °C": "no growth of Mo, with solid MoSi2 favoured"}, "°C": [100, 150, 200, 250, 300, 350, 400], "Mo in a cycle": [0, 0, 0, 0, 0.012, 0, 0], "Mo from the precursor alone, with no sink for its carbon": [0, 0, 0, -0.0057, 0.011, 0, 0], "Mo from the precursor alone, if its residues can form solids, and its carbon graphite, with no barrier": [0, 0.017, 0, 0, 0.025, 0, 0], "still_changing_in_the_last_cycle": "325 °C", "C left in broken ligands by its first dose": [9.1, 14, 13, 11, 8.8, 8.2, 8.8], "at_400_°C_where_the_cycles_give_no_growth": {"left_on_each_nm2": {"Si*": 18, "C2*": 5.2, "Mo*": 0.56, "CC(C)O*": 0.47}, "most_limiting_step": "The face is still slowly filling with C, of which the doses remove less than they bring."}}, "optB88-vdW": {"outcomes": {"50 to 250 °C": "no growth of Mo, with solid SiO2 favoured", "275 to 525 °C": "no growth of Mo, with solid SiC favoured", "550 to 575 °C": "no growth of Mo, with solid MoSi2 favoured", "600 to 650 °C": "no growth of Mo, with solid Si favoured"}, "°C": [100, 150, 200, 250, 300, 350, 400], "Mo in a cycle": [0, 0, 0, 0.014, 0, 0, 0], "Mo from the precursor alone, with no sink for its carbon": [0.011, 0, 0, 0.012, 0, 0, 0], "Mo from the precursor alone, if its residues can form solids, and its carbon graphite, with no barrier": [0.022, 0.015, 0, 0.081, 0.63, 2.9, 1.7], "still_changing_in_the_last_cycle": "275 °C", "C left in broken ligands by its first dose": [14, 13, 11, 8.2, 7.8, 9.1, 12], "at_400_°C_where_the_cycles_give_no_growth": {"left_on_each_nm2": {"Si*": 18, "C2*": 3.8, "CC(C)O*": 1.6, "Mo*": 1.2}, "most_limiting_step": "The face is still slowly filling with C and O, of which the doses remove less than they bring."}}, "RPBE": {"outcomes": {"50 to 175 °C": "no growth of Mo, with solid SiO2 favoured", "200 to 650 °C": "no growth of Mo, with solid MoSi2 favoured"}, "°C": [100, 150, 200, 250, 300, 350, 400], "Mo in a cycle": [0, 0, 0, 0, 0.01, 0, 0], "Mo from the precursor alone, with no sink for its carbon": [0, 0, 0, 0, 0.023, 0, 0], "Mo from the precursor alone, if its residues can form solids, and its carbon graphite, with no barrier": [0, 0, 0, 0, 0.021, 0.55, 1.6], "still_changing_in_the_last_cycle": "300 to 325 °C", "C left in broken ligands by its first dose": [7.0, 6.8, 7.6, 6.9, 6.7, 6.5, 7.3], "at_400_°C_where_the_cycles_give_no_growth": {"left_on_each_nm2": {"Si*": 18, "C2*": 5.8, "Mo*": 1.9}, "most_limiting_step": "The face is still slowly filling with C, of which the doses remove less than they bring."}}, "rev-vdW-DF2, if every adsorbate crowds every other": {"50 °C": "no growth of Mo, with solid MoSi2 favoured", "75 to 250 °C": "no growth of Mo, with solid SiO2 favoured", "275 °C": "no growth of Mo, with solid C favoured", "300 to 375 °C": "no growth of Mo, with solid MoSi2 favoured", "400 to 425 °C": "no growth of Mo, with solid SiC favoured", "450 to 650 °C": "no growth of Mo, with solid MoSi2 favoured"}}, "one_simulated_cycle": {"about": "Cycle 100 of rev-vdW-DF2's simulation at 400 °C, on each nm². Only the largest amounts are given.", "doses": [{"dose": "MoO2(acac)2", "gases_given_off_less_taken_up": {}, "left_after_its_purge": {"Si*": 18, "C2*": 5.4, "Mo*": 0.97, "CC(C)O*": 0.37}}, {"dose": "SiH4", "gases_given_off_less_taken_up": {}, "left_after_its_purge": {"Si*": 18, "C2*": 5.4, "Mo*": 0.97, "CC(C)O*": 0.37}}]}, "simulated_window_up_to_400_°C": {"rev-vdW-DF2": "none", "r²SCAN+rVV10": "none", "optB88-vdW": "none", "RPBE": "none", "agreement": "No functional has one.", "rev-vdW-DF2, if every adsorbate crowds every other": "none", "rev-vdW-DF2, if the steps whose tops weren't found have no barrier": "none"}}